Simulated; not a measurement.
{"series": "on α-cristobalite SiO₂(101) with 4.9 single silanols per nm²: a precursor of Mo binds at O–H and loses Cl as HCl", "what_changes": "the rest of the precursor", "about": "These values are gathered from the members' own records, and the series may have further members that aren't given here. A pair of members is compared in the methods that have both. The methods disagree on it if two put it in opposite orders, each by more than any stated margin, and it's otherwise too close to tell if one is within that margin. Signs are counted likewise. A percentage is null where the mean size is within the margin. Agreement between methods doesn't show that they're right.", "quantities": [{"quantity": "the barrier from the lowest earlier minimum on the surface to the saddle, in eV", "methods_and_checks": ["Plane-wave PAW DFT on slabs in the DFT code, with no zero-point terms. A learned potential proposed the structures, r²SCAN+rVV10 converged them, and any other method is a single point on those. This sort of step missed our check against measurements. Against 4 measured apparent activation energies, of silanes with silica's OH and of water with Al–CH₃, with zero-point terms added, r²SCAN+rVV10 was off by 0.27 eV on average (31% of their mean size), and too low in 2. On the same structures the error was 0.26 eV (30%) in HSE06-D3(BJ), 0.28 eV (33%) in rev-vdW-DF2, 0.48 eV (56%) in RPBE. Of 5 differences over 0.3 eV between those cases, r²SCAN+rVV10 had the right sign in 3, and was off by 0.45 eV (55%) on average. One reference was measured in supercritical CO₂, and one is our slope through two measured rates. No barrier of a metal precursor, or on a nitride, was checked. As a rough test of energies, one molecule's ligand exchanges in r²SCAN+rVV10 released this share of a whole cycle's measured heat, which includes the film's condensation: 72% for Al₂O₃. RPBE has no dispersion term, so can put a state that dispersion binds, as it does a large adsorbed molecule, far too high. The methods' agreement is therefore also counted without it. A value “on a cluster” is a hybrid's on the slab, corrected to the named method on a cluster that is cut from it, and so isn't independent of that hybrid's."], "members": [{"member": "MoCl₅", "r²SCAN+rVV10": 0.51, "CCSD(T) on a cluster": 0.55, "HSE06-D3(BJ)": 0.52, "rev-vdW-DF2": 0.51, "RPBE": 0.65, "ωB97M-V on a cluster": 0.52}, {"member": "MoOCl₄", "r²SCAN+rVV10": 0.6, "CCSD(T) on a cluster": 0.75, "HSE06-D3(BJ)": 0.59, "rev-vdW-DF2": 0.55, "RPBE": 0.54, "ωB97M-V": 0.75}], "agreement": {"margin": 0.03, "all methods but CCSD(T) on a cluster and RPBE and ωB97M-V on a cluster": {"on_each_member's_sign": {"agree": 2, "disagree": 0}, "on_each_pair's_order": {"agree": 1, "disagree": 0}}, "all methods": {"on_each_member's_sign": {"agree": 2, "disagree": 0}, "on_each_pair's_order": {"agree": 0, "disagree": 1}}, "HSE06-D3(BJ) against r²SCAN+rVV10": {"on_each_member's_sign": {"agree": 2, "disagree": 0}, "on_each_pair's_order": {"agree": 1, "disagree": 0}, "mean_difference": 0.0, "mean_absolute_difference_as_percent_of_the_mean_size": 1.8, "mean_absolute_difference_in_changes_between_members_as_percent_of_their_mean_size": 22.2}, "rev-vdW-DF2 against r²SCAN+rVV10": {"on_each_member's_sign": {"agree": 2, "disagree": 0}, "on_each_pair's_order": {"agree": 1, "disagree": 0}, "mean_difference": -0.025, "mean_absolute_difference_as_percent_of_the_mean_size": 4.5, "mean_absolute_difference_in_changes_between_members_as_percent_of_their_mean_size": 55.6}, "CCSD(T) on a cluster against r²SCAN+rVV10": {"on_each_member's_sign": {"agree": 2, "disagree": 0}, "on_each_pair's_order": {"agree": 1, "disagree": 0}, "mean_difference": 0.095, "mean_absolute_difference_as_percent_of_the_mean_size": 17.1, "mean_absolute_difference_in_changes_between_members_as_percent_of_their_mean_size": 122.2}, "RPBE against r²SCAN+rVV10": {"on_each_member's_sign": {"agree": 2, "disagree": 0}, "on_each_pair's_order": {"agree": 0, "disagree": 1}, "mean_difference": 0.04, "mean_absolute_difference_as_percent_of_the_mean_size": 18.0, "mean_absolute_difference_in_changes_between_members_as_percent_of_their_mean_size": 222.2}}}, {"quantity": "the largest rise on the whole way from the reactants to the products, any desorption included, in eV", "methods_and_checks": ["Plane-wave PAW DFT on slabs in the DFT code, with no zero-point terms. A learned potential proposed the structures, r²SCAN+rVV10 converged them, and any other method is a single point on those. This sort of step missed our check against measurements. Against 4 measured apparent activation energies, of silanes with silica's OH and of water with Al–CH₃, with zero-point terms added, r²SCAN+rVV10 was off by 0.27 eV on average (31% of their mean size), and too low in 2. On the same structures the error was 0.26 eV (30%) in HSE06-D3(BJ), 0.28 eV (33%) in rev-vdW-DF2, 0.48 eV (56%) in RPBE. Of 5 differences over 0.3 eV between those cases, r²SCAN+rVV10 had the right sign in 3, and was off by 0.45 eV (55%) on average. One reference was measured in supercritical CO₂, and one is our slope through two measured rates. No barrier of a metal precursor, or on a nitride, was checked. As a rough test of energies, one molecule's ligand exchanges in r²SCAN+rVV10 released this share of a whole cycle's measured heat, which includes the film's condensation: 72% for Al₂O₃. RPBE has no dispersion term, so can put a state that dispersion binds, as it does a large adsorbed molecule, far too high. The methods' agreement is therefore also counted without it. A value “on a cluster” is a hybrid's on the slab, corrected to the named method on a cluster that is cut from it, and so isn't independent of that hybrid's."], "members": [{"member": "MoCl₅", "r²SCAN+rVV10": 0.52, "CCSD(T) on a cluster": 0.55, "HSE06-D3(BJ)": 0.52, "rev-vdW-DF2": 0.51, "RPBE": 1.03, "ωB97M-V on a cluster": 0.52}, {"member": "MoOCl₄", "r²SCAN+rVV10": 0.86, "CCSD(T) on a cluster": 0.79, "HSE06-D3(BJ)": 0.75, "rev-vdW-DF2": 0.77, "RPBE": 0.83, "ωB97M-V": 0.8}], "agreement": {"margin": 0.03, "all methods but CCSD(T) on a cluster and RPBE and ωB97M-V on a cluster": {"on_each_member's_sign": {"agree": 2, "disagree": 0}, "on_each_pair's_order": {"agree": 1, "disagree": 0}}, "all methods": {"on_each_member's_sign": {"agree": 2, "disagree": 0}, "on_each_pair's_order": {"agree": 0, "disagree": 1}}, "HSE06-D3(BJ) against r²SCAN+rVV10": {"on_each_member's_sign": {"agree": 2, "disagree": 0}, "on_each_pair's_order": {"agree": 1, "disagree": 0}, "mean_difference": -0.055, "mean_absolute_difference_as_percent_of_the_mean_size": 8.0, "mean_absolute_difference_in_changes_between_members_as_percent_of_their_mean_size": 32.4}, "rev-vdW-DF2 against r²SCAN+rVV10": {"on_each_member's_sign": {"agree": 2, "disagree": 0}, "on_each_pair's_order": {"agree": 1, "disagree": 0}, "mean_difference": -0.05, "mean_absolute_difference_as_percent_of_the_mean_size": 7.2, "mean_absolute_difference_in_changes_between_members_as_percent_of_their_mean_size": 23.5}, "CCSD(T) on a cluster against r²SCAN+rVV10": {"on_each_member's_sign": {"agree": 2, "disagree": 0}, "on_each_pair's_order": {"agree": 1, "disagree": 0}, "mean_difference": -0.02, "mean_absolute_difference_as_percent_of_the_mean_size": 7.2, "mean_absolute_difference_in_changes_between_members_as_percent_of_their_mean_size": 29.4}, "RPBE against r²SCAN+rVV10": {"on_each_member's_sign": {"agree": 2, "disagree": 0}, "on_each_pair's_order": {"agree": 0, "disagree": 1}, "mean_difference": 0.24, "mean_absolute_difference_as_percent_of_the_mean_size": 39.1, "mean_absolute_difference_in_changes_between_members_as_percent_of_their_mean_size": 158.8}}}, {"quantity": "the saddle's energy from the gas, in eV", "methods_and_checks": ["Plane-wave PAW DFT on slabs in the DFT code, with no zero-point terms. A learned potential proposed the structures, r²SCAN+rVV10 converged them, and any other method is a single point on those. This sort of step missed our check against measurements. Against 4 measured apparent activation energies, of silanes with silica's OH and of water with Al–CH₃, with zero-point terms added, r²SCAN+rVV10 was off by 0.27 eV on average (31% of their mean size), and too low in 2. On the same structures the error was 0.26 eV (30%) in HSE06-D3(BJ), 0.28 eV (33%) in rev-vdW-DF2, 0.48 eV (56%) in RPBE. Of 5 differences over 0.3 eV between those cases, r²SCAN+rVV10 had the right sign in 3, and was off by 0.45 eV (55%) on average. One reference was measured in supercritical CO₂, and one is our slope through two measured rates. No barrier of a metal precursor, or on a nitride, was checked. As a rough test of energies, one molecule's ligand exchanges in r²SCAN+rVV10 released this share of a whole cycle's measured heat, which includes the film's condensation: 72% for Al₂O₃. RPBE has no dispersion term, so can put a state that dispersion binds, as it does a large adsorbed molecule, far too high. The methods' agreement is therefore also counted without it. A value “on a cluster” is a hybrid's on the slab, corrected to the named method on a cluster that is cut from it, and so isn't independent of that hybrid's."], "members": [{"member": "MoCl₅", "r²SCAN+rVV10": -0.44, "CCSD(T) on a cluster": -0.5, "HSE06-D3(BJ)": -0.49, "rev-vdW-DF2": -0.26, "RPBE": 1.03, "ωB97M-V on a cluster": -0.54}, {"member": "MoOCl₄", "r²SCAN+rVV10": -0.33, "HSE06-D3(BJ)": -0.41, "rev-vdW-DF2": -0.21, "RPBE": 0.83, "ωB97M-V": -0.22}], "agreement": {"margin": 0.03, "all methods but CCSD(T) on a cluster and RPBE and ωB97M-V on a cluster": {"on_each_member's_sign": {"agree": 2, "disagree": 0}, "on_each_pair's_order": {"agree": 1, "disagree": 0}}, "all methods": {"on_each_member's_sign": {"agree": 0, "disagree": 2}, "on_each_pair's_order": {"agree": 0, "disagree": 1}}, "HSE06-D3(BJ) against r²SCAN+rVV10": {"on_each_member's_sign": {"agree": 2, "disagree": 0}, "on_each_pair's_order": {"agree": 1, "disagree": 0}, "mean_difference": -0.065, "mean_absolute_difference_as_percent_of_the_mean_size": 16.9, "mean_absolute_difference_in_changes_between_members_as_percent_of_their_mean_size": 27.3}, "rev-vdW-DF2 against r²SCAN+rVV10": {"on_each_member's_sign": {"agree": 2, "disagree": 0}, "on_each_pair's_order": {"agree": 1, "disagree": 0}, "mean_difference": 0.15, "mean_absolute_difference_as_percent_of_the_mean_size": 39.0, "mean_absolute_difference_in_changes_between_members_as_percent_of_their_mean_size": 54.5}, "RPBE against r²SCAN+rVV10": {"on_each_member's_sign": {"agree": 0, "disagree": 2}, "on_each_pair's_order": {"agree": 0, "disagree": 1}, "mean_difference": 1.31, "mean_absolute_difference_as_percent_of_the_mean_size": 341.6, "mean_absolute_difference_in_changes_between_members_as_percent_of_their_mean_size": 281.8}}}, {"quantity": "the adsorption energy, in eV", "methods_and_checks": ["Plane-wave PAW DFT on slabs in the DFT code, with no zero-point terms. A learned potential proposed the structures, r²SCAN+rVV10 converged them, and any other method is a single point on those. This sort of step missed our check against measurements. Against 4 measured apparent activation energies, of silanes with silica's OH and of water with Al–CH₃, with zero-point terms added, r²SCAN+rVV10 was off by 0.27 eV on average (31% of their mean size), and too low in 2. On the same structures the error was 0.26 eV (30%) in HSE06-D3(BJ), 0.28 eV (33%) in rev-vdW-DF2, 0.48 eV (56%) in RPBE. Of 5 differences over 0.3 eV between those cases, r²SCAN+rVV10 had the right sign in 3, and was off by 0.45 eV (55%) on average. One reference was measured in supercritical CO₂, and one is our slope through two measured rates. No barrier of a metal precursor, or on a nitride, was checked. As a rough test of energies, one molecule's ligand exchanges in r²SCAN+rVV10 released this share of a whole cycle's measured heat, which includes the film's condensation: 72% for Al₂O₃. RPBE has no dispersion term, so can put a state that dispersion binds, as it does a large adsorbed molecule, far too high. The methods' agreement is therefore also counted without it. A value “on a cluster” is a hybrid's on the slab, corrected to the named method on a cluster that is cut from it, and so isn't independent of that hybrid's."], "members": [{"member": "MoCl₅", "r²SCAN+rVV10": -0.96, "CCSD(T) on a cluster": -1.05, "HSE06-D3(BJ)": -1.01, "rev-vdW-DF2": -0.77, "RPBE": 0.38, "ωB97M-V on a cluster": -1.06}, {"member": "MoOCl₄", "r²SCAN+rVV10": -0.94, "HSE06-D3(BJ)": -1.0, "rev-vdW-DF2": -0.76, "RPBE": 0.29, "ωB97M-V": -0.97}], "agreement": {"margin": 0.03, "all methods but CCSD(T) on a cluster and RPBE and ωB97M-V on a cluster": {"on_each_member's_sign": {"agree": 2, "disagree": 0}, "on_each_pair's_order": {"agree": 0, "disagree": 0, "too_close_to_tell": 1}}, "all methods": {"on_each_member's_sign": {"agree": 0, "disagree": 2}, "on_each_pair's_order": {"agree": 0, "disagree": 0, "too_close_to_tell": 1}}, "HSE06-D3(BJ) against r²SCAN+rVV10": {"on_each_member's_sign": {"agree": 2, "disagree": 0}, "on_each_pair's_order": {"agree": 0, "disagree": 0, "too_close_to_tell": 1}, "mean_difference": -0.055, "mean_absolute_difference_as_percent_of_the_mean_size": 5.8, "mean_absolute_difference_in_changes_between_members_as_percent_of_their_mean_size": null}, "rev-vdW-DF2 against r²SCAN+rVV10": {"on_each_member's_sign": {"agree": 2, "disagree": 0}, "on_each_pair's_order": {"agree": 0, "disagree": 0, "too_close_to_tell": 1}, "mean_difference": 0.185, "mean_absolute_difference_as_percent_of_the_mean_size": 19.5, "mean_absolute_difference_in_changes_between_members_as_percent_of_their_mean_size": null}, "RPBE against r²SCAN+rVV10": {"on_each_member's_sign": {"agree": 0, "disagree": 2}, "on_each_pair's_order": {"agree": 0, "disagree": 0, "too_close_to_tell": 1}, "mean_difference": 1.28, "mean_absolute_difference_as_percent_of_the_mean_size": 135.3, "mean_absolute_difference_in_changes_between_members_as_percent_of_their_mean_size": null}}}, {"quantity": "the reaction energy, in eV", "methods_and_checks": ["Plane-wave PAW DFT on slabs in the DFT code, with no zero-point terms. A learned potential proposed the structures, r²SCAN+rVV10 converged them, and any other method is a single point on those. This sort of step missed our check against measurements. Against 4 measured apparent activation energies, of silanes with silica's OH and of water with Al–CH₃, with zero-point terms added, r²SCAN+rVV10 was off by 0.27 eV on average (31% of their mean size), and too low in 2. On the same structures the error was 0.26 eV (30%) in HSE06-D3(BJ), 0.28 eV (33%) in rev-vdW-DF2, 0.48 eV (56%) in RPBE. Of 5 differences over 0.3 eV between those cases, r²SCAN+rVV10 had the right sign in 3, and was off by 0.45 eV (55%) on average. One reference was measured in supercritical CO₂, and one is our slope through two measured rates. No barrier of a metal precursor, or on a nitride, was checked. As a rough test of energies, one molecule's ligand exchanges in r²SCAN+rVV10 released this share of a whole cycle's measured heat, which includes the film's condensation: 72% for Al₂O₃. RPBE has no dispersion term, so can put a state that dispersion binds, as it does a large adsorbed molecule, far too high. The methods' agreement is therefore also counted without it. A value “on a cluster” is a hybrid's on the slab, corrected to the named method on a cluster that is cut from it, and so isn't independent of that hybrid's."], "members": [{"member": "MoCl₅", "r²SCAN+rVV10": -0.53, "CCSD(T) on a cluster": -0.83, "HSE06-D3(BJ)": -0.75, "rev-vdW-DF2": -0.44, "RPBE": 0.04, "ωB97M-V on a cluster": -0.84}, {"member": "MoOCl₄", "r²SCAN+rVV10": -0.33, "HSE06-D3(BJ)": -0.47, "rev-vdW-DF2": -0.22, "RPBE": 0.29, "ωB97M-V": -0.44}], "agreement": {"margin": 0.03, "all methods but CCSD(T) on a cluster and RPBE and ωB97M-V on a cluster": {"on_each_member's_sign": {"agree": 2, "disagree": 0}, "on_each_pair's_order": {"agree": 1, "disagree": 0}}, "all methods": {"on_each_member's_sign": {"agree": 0, "disagree": 2}, "on_each_pair's_order": {"agree": 1, "disagree": 0}}, "HSE06-D3(BJ) against r²SCAN+rVV10": {"on_each_member's_sign": {"agree": 2, "disagree": 0}, "on_each_pair's_order": {"agree": 1, "disagree": 0}, "mean_difference": -0.18, "mean_absolute_difference_as_percent_of_the_mean_size": 41.9, "mean_absolute_difference_in_changes_between_members_as_percent_of_their_mean_size": 40.0}, "rev-vdW-DF2 against r²SCAN+rVV10": {"on_each_member's_sign": {"agree": 2, "disagree": 0}, "on_each_pair's_order": {"agree": 1, "disagree": 0}, "mean_difference": 0.1, "mean_absolute_difference_as_percent_of_the_mean_size": 23.3, "mean_absolute_difference_in_changes_between_members_as_percent_of_their_mean_size": 10.0}, "RPBE against r²SCAN+rVV10": {"on_each_member's_sign": {"agree": 0, "disagree": 2}, "on_each_pair's_order": {"agree": 1, "disagree": 0}, "mean_difference": 0.595, "mean_absolute_difference_as_percent_of_the_mean_size": 138.4, "mean_absolute_difference_in_changes_between_members_as_percent_of_their_mean_size": 25.0}}}]}